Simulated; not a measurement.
{"formula": "Y2MgCu2", "space_group": "Cmmm", "property": "Bader charges", "method": {"name": "r²SCAN, with Bader's analysis of the density", "program": "our DFT code", "known_error": "In our tests on over 100 crystals, our DFT code's and VASP's mean charges of an element differed by 0.01 e in the median, and by about 0.3 e at most, in perchlorates, where our DFT code's match a calculation with all the electrons."}, "notes": ["A Bader charge is not an oxidation state: in a salt it's usually smaller, and in an alloy it also counts how the atoms share the space.", "Our own script averages the atoms' charges, and gives any maximum of the density on a bond between two like atoms of a non-metal or metalloid to those atoms.", "Electrons between the atoms, as in an electride, count as an atom's unless the density has a maximum there."], "values": {"mean_charges_e": {"Y": 1.45, "Mg": 0.26, "Cu": -1.58}, "mean_basin_volumes_Å3": {"Y": 18.6, "Mg": 21.0, "Cu": 25.6}}, "structure": {"cell": {"a": 4.214, "b": 14.289, "c": 3.637}, "sites": [["Y", "4i", 0, 0.1378, 0], ["Mg", "2c", 0.5, 0, 0.5], ["Cu", "4j", 0, 0.2992, 0.5]], "relaxed_in": "r²SCAN", "starting_structure": "a calculated one from the Alexandria database"}, "ground_state": {"method": "r²SCAN", "program": "our DFT code", "energy_above_hull_meV_per_atom": 0, "magnetic_order": "none"}, "run_times": {"this_property": ["Our DFT code, r²SCAN single point with Bader charges (5 atoms, 864 k-points): 23 s on 4 vCPUs (AMD EPYC)."]}}